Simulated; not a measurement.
{"formula": "Y4Bi3Se", "space_group": "Cmmm", "property": "plasma frequency and Fermi velocity", "method": {"name": "r²SCAN+rVV10", "program": "The DFT code and BoltzTraP2 26.3.1", "known_error": "In our tests on 28 metals, its plasma frequencies missed the measured ones by 13% in the median and were mostly too high, most of all in the magnets Fe and FeSn, at 1.7 and 2.6 times the measured."}, "notes": ["BoltzTraP2 interpolated the bands from 387 irreducible k-points. The sums over the Fermi surface are at 300 K, without spin–orbit coupling. The plasma frequency is Drude's, unscreened. All electrons are taken to have one mean free path λ, which isn't calculated. Correlations that make electrons heavier are left out."], "structure": {"cell": {"a": 8.715, "b": 12.333, "c": 4.363}, "sites": [["Y", "4g", 0.2426, 0, 0], ["Y", "4j", 0, 0.2456, 0.5], ["Bi", "2c", 0.5, 0, 0.5], ["Bi", "4e", 0.25, 0.25, 0], ["Se", "2d", 0, 0, 0.5]], "relaxed_in": "r²SCAN+rVV10", "starting_structure": "a calculated one from the Alexandria database"}, "values": {"plasma_frequency_eV": 3.46, "rms_fermi_velocity_1e5_m_per_s": 7.24, "resistivity_times_mean_free_path_1e-16_ohm_m2": 29.8, "lowest_plasma_frequency_eV": 3.4, "highest_plasma_frequency_eV": 3.53, "resistivity_times_mean_free_path_along_best_axis_1e-16_ohm_m2": 28.8, "resistivity_times_mean_free_path_along_worst_axis_1e-16_ohm_m2": 30.6}, "ground_state": {"method": "r²SCAN+rVV10", "program": "dft", "energy_above_hull_meV_per_atom": 19, "magnetic_order": "none"}, "notes_on_the_results": {"notes": ["The plasma frequency is 3.53 eV along c, 3.46 along b and 3.40 along a, with a root mean square of 3.46. On their own k-mesh, these sums have 0.26 states per eV and atom at the Fermi level.", "The resistivity times λ is 28.8 × 10⁻¹⁶ Ω m² along c, 30.2 along a and 30.6 along b, with a harmonic mean of 29.8."]}, "run_times": {"this_property": ["r²SCAN+rVV10 single point with band energies, 5 runs (8 atoms, 224 k-points): from 10 s (bands at 65 k-points) to 18 s (bands at 320 k-points) on 16 vCPUs (AMD EPYC), summing to 70 s.", "BoltzTraP2, band interpolation and Boltzmann transport, 3 runs (8 atoms, 4 bands): from 3 s (152 irreducible k-points) to 4 s (387 irreducible k-points) on 4 vCPUs (AMD EPYC), summing to 11 s.", "Together these used 19 vCPU-minutes."]}}